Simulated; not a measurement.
{"formula": "Ca2MgRhO6", "space_group": "C2/m", "property": "magnetic ground state among collinear orders", "method": {"name": "r²SCAN", "program": "dft", "known_error": "On insulators without a U in our tests, it told rightly whether a magnet has a net moment or is an antiferromagnet in 124 of 135, missed measured ordered moments by 0.4 μB on average, and gave an order to 9 of 22 that really have none. Its competing phases and elements may have used any of our builds. Put on one zero, their energies agreed within 0.13 meV per atom in nine of ten, but about one magnetic run in fifty ended in another state."}, "notes": ["The moments are spins alone, and a site's is that within a sphere whose radius is about 0.4 of its atom's shortest bond. That holds only a third to three quarters of a 4d or 5d ion's spin.", "A label such as O1 counts that element's sites, in the structure's order."], "caution": "Some of these results are doubtful; see the notes after them.", "structure": {"cell": {"a": 9.363, "b": 5.431, "c": 5.482, "beta": 125.06}, "sites": [["Ca", "4i", 0.2491, 0, 0.7335], ["Mg", "2a", 0, 0, 0], ["Rh", "2d", 0, 0.5, 0.5], ["O", "4i", 0.2602, 0, 0.1663], ["O", "8j", 0.0521, 0.2543, 0.3112]], "relaxed_in": "r²SCAN", "starting_structure": "a calculated one from the Alexandria database"}, "values": {"magnetic_order": "antiferromagnetic", "kind_of_order_is_decided_in_this_method": true, "net_moment_μB_per_formula_unit": 0.0, "site_moments_μB": {"Rh": [1.21, -1.21], "O1": [0.2, -0.2], "O2": [0.17, -0.17, 0.14, -0.14]}, "list_of_orders": [{"order": "the ground state's order (spins opposed in half of the Rh–Rh pairs at 5.42 Å, all at 5.44 Å, half at 5.47 Å and all at 5.48 Å)", "energy_meV_per_magnetic_atom": -48}, {"order": "spins opposed in half of the Rh–Rh pairs at 5.42 Å, all at 5.44 Å, half at 5.47 Å and none at 5.48 Å", "energy_meV_per_magnetic_atom": -41}, {"order": "spins opposed in all of the Rh–Rh pairs at 5.42 Å, none at 5.44 Å, all at 5.47 Å and none at 5.48 Å", "energy_meV_per_magnetic_atom": -34}, {"order": "spins opposed in none of the Rh–Rh pairs at 5.42 Å, none at 5.44 Å, all at 5.47 Å and all at 5.48 Å", "energy_meV_per_magnetic_atom": -28}, {"order": "parallel spins", "energy_meV_per_magnetic_atom": 0}]}, "ground_state": {"method": "r²SCAN", "program": "dft", "energy_above_hull_meV_per_atom": 44}, "notes_on_the_results": {"notes": ["By their coarse meshes of k-points, the list's energies can be several meV off.", "Spins are opposed in half of the Rh–Rh pairs at 5.41 Å and in all at 5.43 Å. The spins form alternating (1 1 −1) layers, 3.9 Å apart.", "This is the lowest state found from seven collinear starts. The list's distances and energies, per Rh, are from rougher runs with fewer k-points, on the structure relaxed from parallel spins. With the two compared states relaxed and with the full k-points, this state lies 49 meV per Rh below parallel spins. The list leaves out further states, from −19.9 up. In the list, the state at 0 is a metal.", "In its magnetic order, a distortion shifts atoms by up to 0.02 Å, which is averaged out in the structure that is given.", "Without a U, the gap in r²SCAN of a compound with moments on an open d shell can be several times too narrow.", "The ground state leaves out spin–orbit coupling, which is strong on Rh, and can change or remove the moments, and with them the order and any gap."]}}